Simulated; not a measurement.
{"formula": "ScFe3Si2", "space_group": "P6/mmm", "property": "Bader charges", "method": {"name": "r²SCAN, with Bader's analysis of the density", "program": "our DFT code", "known_error": "In our tests on over 100 crystals, our DFT code's and VASP's mean charges of an element differed by 0.01 e in the median, and by about 0.3 e at most, in perchlorates, where our DFT code's match a calculation with all the electrons."}, "notes": ["A Bader charge is not an oxidation state: in a salt it's usually smaller, and in an alloy it also counts how the atoms share the space.", "Our own script averages the atoms' charges, and gives any maximum of the density on a bond between two like atoms of a non-metal or metalloid to those atoms.", "Electrons between the atoms, as in an electride, count as an atom's unless the density has a maximum there.", "The remaining notes are on the crystal's structure and ground state.", "r²SCAN puts the magnetic metals Cr, Fe and Co too low in energy beside many of their compounds, so one that has been made can seem unstable, most of all where that element is among its competing phases.", "r²SCAN can give a metal moments that are too large, or that the real one lacks, and can choose the wrong order."], "values": {"mean_charges_e": {"Sc": 1.62, "Fe": -0.22, "Si": -0.48}, "mean_basin_volumes_Å3": {"Sc": 10.9, "Fe": 13.4, "Si": 14.7}}, "structure": {"cell": {"a": 4.954, "c": 3.79}, "sites": [["Sc", "1a", 0, 0, 0], ["Fe", "3g", 0.5, 0, 0.5], ["Si", "2c", "1/3", "2/3", 0]], "relaxed_in": "r²SCAN", "starting_structure": "a calculated one from the Alexandria database"}, "ground_state": {"method": "r²SCAN", "program": "our DFT code", "energy_above_hull_meV_per_atom": 5, "magnetic_order": "antiferromagnetic"}, "run_times": {"this_property": ["Our DFT code, r²SCAN single point with Bader charges (12 atoms, 700 k-points, spin-polarised): 19 s on 16 vCPUs (AMD EPYC)."]}}